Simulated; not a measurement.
{"title": "A matched pair for the selective deposition of Ru: Ru(EtCp)₂, with SiMe₂(nBu)(NMe₂) as the inhibitor, on Ru(0001) and on SiOCH", "precursor": "Ru(EtCp)₂ [bis(ethylcyclopentadienyl)ruthenium]", "inhibitor": "SiMe₂(nBu)(NMe₂) [butyl(dimethylamino)dimethylsilane]", "co-reactant": "H₂ [hydrogen]", "series": ["Selective deposition: Ru(EtCp)₂ [bis(ethylcyclopentadienyl)ruthenium], after each inhibitor, on two surfaces. The first is bare Ru(0001), and the second is methylated amorphous SiO₂ (a model of SiOCH), with 2.8 Si–CH₃ and 1.4 OH per nm²"], "method": "Plane-wave PAW DFT, on periodic slabs. Learned potentials quenched any glass and proposed the poses and paths, and r²SCAN+rVV10 refined the lowest, so it gives the structures, bond lengths and charges. The other functionals' energies are single points on those structures, with hybrids only where the slab has a gap. A lower pose or path may exist, and only a few sorts of first reaction were searched. On a layer those were up to three sorts at what is left of the surface, and one attack on the inhibitor.", "known_errors": "Such calculations failed our test of whether they predict a measured selectivity. A kinetic rule, which we fixed beforehand, turned their energies into a call of growth on one surface, on the other, or with no selectivity. It was right for 22 of 50 published cases (44%), where always saying “no selectivity” is right for 25. Of the 25 selective cases it got 6 and had 3 backwards, and it called 9 of the other 25 selective. Where all the functionals agreed it was right for 19 of 38. On 24 further cases it got 11, as does that same guess. This tests the slabs, the energies and that rule together, and says nothing of any one energy's accuracy. The simpler comparisons of rates that are given here weren't tested themselves, and neither they nor the methods' agreement should be read as a forecast of whether or where a film grows. Each surface is one small, ideal patch, which is taken to stay as it is. A rate is that of the most reactive site that was found, however scarce, so a face with few such sites can seem as reactive as one with many. Steps, grain boundaries, dirt, later reactions, the precursor's decomposition in the gas and the growth of nuclei are left out, so a ratio of first steps' rates isn't a film's selectivity. This method's transition states missed our check against measurements: r²SCAN+rVV10 put 18 of 19, mostly of small molecules on silicon and metals, lower against the gas than experiments do, and was off by 0.38 eV on average (76% of their mean size, or 3.7 decades in a rate at 250 °C), and rev-vdW-DF2 by 0.30 eV (59%). A second check judged r²SCAN+rVV10's mean errors by pass marks that we fixed beforehand. Its measurements are mostly of small molecules, and its desorptions mostly of weakly bound ones, near 200 K. The 55 free-energy barriers to desorption from metals were 22% off, mostly too high, which passes, but is no better than guessing one value for all (rev-vdW-DF2 was 30% off, mostly too low, and misses). Without Au and Ag r²SCAN+rVV10's error is 32%, which would miss. The 31 on bare oxides and graphite were 18% off, which passes (rev-vdW-DF2 was 29% off, and misses). The 20 prefactors of desorption were 1.5 decades off, mostly too high, which only just passes, but is no better than guessing one value for all. The 16 free-energy barriers to a first reaction on metals were 26% off, mostly too low, which misses (rev-vdW-DF2 was 26% off, mostly too low, and misses). The 14 free-energy barriers to a layer's decomposition on metals were 51% off, mostly too high, which misses, and is no better than guessing one value for all (rev-vdW-DF2 was 50% off, and misses). The worst was four times too high, in a perfect layer that left its fragments no free site, and 3 more layers gave no value. The 10 chances that a precursor reacts at a collision were 4.2 decades off, too high in 8, which misses, and is no better than guessing one value for all (rev-vdW-DF2 was 4.0 decades off, too high in 8, and misses). About half of those references are our estimates from the dose that saturates a face, whereas the calculation is for its best site. The 12 chances that H₂ or CH₄ reacts at a collision with a metal were 1.6 decades off, too high in 12, which passes (rev-vdW-DF2 was 1.0 decades off, too high in 10, and passes). The 43 full layers' densities were 27% off, which misses. On metals the outcome was right for 42 of 43 molecules that react on heating, and 18 of 27 that leave whole, which misses. Another 5 of its slowest cases hadn't ended. No rate was checked for a precursor of Mo, Ru or Hf, on a native oxide, or for any precursor on a layer. The SiOCH slab may not be in its lowest form. ", "definitions": "Energies are electronic ones, in eV, with no zero-point term. A binding energy, a top and a reaction energy count from the surface and the molecule apart, and are negative where they lie lower. A reaction's top is its highest saddle, or what stands in for one, and its products may lie higher still. Its barrier is that top above the whole molecule's bound state, as it's given. No barrier was searched between that state and the gas or a path's start, so the desorption barrier is taken as the binding's size. A reaction's values are those of the site where its path was followed, and its product may lie lower at another. A table of the fastest reaction's rates takes each method's own fastest at each temperature. But on a layer each reaction's way in from the gas was followed too, and gives the top where it's the harder step. A layer's loss counts from the intact layer, with any co-reactant apart. It's that of one of the better-held molecules, so a weaker one may go sooner, and the last ones later. A method that has no value for it is given r²SCAN+rVV10's in the fates. Those and the uptakes are a freshly dosed layer's, before any co-reactant. A star marks what is bound to the surface, and ·H a molecule or ligand that has taken up a hydrogen.", "rates": {"about": "Rates are by transition-state theory, from each named method's energies on r²SCAN+rVV10's structures, with a value for each temperature. The spread is the range of the methods' logarithms. rev-vdW-DF2 and optB88-vdW are close kin, so their agreement shows little. Gases are ideal, with their translation, rigid rotation, symmetry number and spin. Calculated vibrations are r²SCAN+rVV10's harmonic ones, of the whole molecule and of the surface's light atoms that it engages. A small imaginary one counts as real, and any under 50 cm⁻¹ is raised to that. Estimated vibrations come from a rule of ours, which turns a gas's rigid motions into soft vibrations and is fitted to calculated ones, so their prefactors are only typical ones. On 919 calculated states, most of them outside that fit, it misses the free energy's thermal part by 12% on average (about 13-fold in a rate at 280 °C), and by far more with bulky ligands, so it's shifted to match a like calculated state where there is one. For a bulky precursor that is bonded or reacting on an insulator's layer, that shift instead comes from fits of ours to how tightly its structure is held, made on about 4,000 calculated states. With each face left out in turn, they miss those states' thermal part by 5% on average (about threefold in a rate at 250 °C). They're less sure in the most crowded states, and at a top that is no saddle. On a conductor's layer the same fits are used, and are less sure, since they were made on insulators. They're corrected there by half of their mean miss on the clean face, for that precursor or else for others. Every site is taken to cover 0.2 nm², to match the calculated one, to ignore its neighbours and to trap each molecule that strikes it while it's empty. Desorption follows from that by detailed balance. “At once” marks a constant over kT/h, about 10¹³ s⁻¹, where this theory fails and no spread is given. A reaction's rate is how fast an unreacted site is converted for good, if that were its only reaction. A product can fall back until its by-product leaves, or until a further step uses it up, which is assumed to take a second. Only the time that a site spends unreacted is counted, so a rate can exceed that step's. A layer's group that leaves as a molecule counts as lost only once it's in the gas. An H atom that splits off an arriving molecule on a metal is assumed not to return. The rate includes the wait for a molecule, so it can't exceed the collisions, and methods that all reach that limit may still differ on the barrier. Tunnelling, other conformers and a weakly bound molecule's free gliding are left out, so the spread isn't the whole error. These are single steps on an ideal face, and not rates of growth.", "celsius": [150, 250, 350], "pressures_Pa": {"precursor": 10, "inhibitor": 100, "co-reactant": 100}}, "surfaces": {"Ru(0001)": {"is": "bare Ru(0001)", "work_function_eV": {"r²SCAN+rVV10": 5.15}}, "SiOCH": {"is": "methylated amorphous SiO₂ (a model of SiOCH), with 2.8 Si–CH₃ and 1.4 OH per nm²", "note": "This is one patch of 1.5 nm² of one glass, whose sites differ from each other and from other patches'. It has strained small rings, and hollows about 5 Å deep. Its methyls are all on top, where a real low-k film also has them inside, and often pores.", "slab's_band_edges_from_the_vacuum_eV": {"r²SCAN+rVV10": {"highest_filled": -7.73, "lowest_empty": -1.43}, "HSE06-D3(BJ)": {"highest_filled": -8.57, "lowest_empty": -1.24}}}}, "precursor_on_the_clean_surfaces": {"Ru(0001)": {"doubts": ["Some of these results are doubtful; see the notes after them."], "whole_molecule": {"held_by": "3 bonds between its Ru and the face's Ru and 5 bonds between its C and the face's Ru", "shortest_distances_Å": {"its Ru to the face's Ru": 2.56, "its C to the face's Ru": 2.14}, "its_most_stretched_bond": "Ru–C, by 114%", "bader_charge_of_the_bound_molecule_e": -0.38, "binding_energy_eV": {"r²SCAN+rVV10": -3.15, "rev-vdW-DF2": -2.7, "optB88-vdW": -2.62, "spread": "0.53 eV (17%)"}, "vibrations": "calculated", "desorption": {"log10_prefactor_per_second_at_250_C": 18.1, "log10_rate_constant_per_second": {"r²SCAN+rVV10": [-20.3, -13.0, -8.0], "rev-vdW-DF2": [-15.0, -8.6, -4.3], "optB88-vdW": [-14.0, -7.9, -3.7], "spread": [6.3, 5.1, 4.3]}}}, "fastest_reaction_by_r²SCAN+rVV10_at_250_C": {"equation": "Ru(EtCp)₂ → C₁₄H₁₇Ru* + H*, by C–H scission", "doubts": ["Its top is the highest structure on the lowest way through all that DFT's search calculated, and may be no true saddle.", "Some of these results are doubtful; see the notes after them."], "sort": "scission of one of its C–H bonds", "lengths_at_its_top_Å": {"C–H, parting": 1.44}, "bader_charge_of_the_gas's_atoms_at_its_end_e": -0.59, "barrier_eV": {"r²SCAN+rVV10": 0.21, "rev-vdW-DF2": 0.18, "optB88-vdW": 0.22, "spread": "0.04 eV (19%)"}, "reaction_energy_eV": {"r²SCAN+rVV10": -3.94, "rev-vdW-DF2": -3.44, "optB88-vdW": -3.31, "spread": "0.63 eV (16%)"}, "vibrations": "calculated", "log10_prefactor_per_second_at_250_C": 13.0, "notes_on_the_results": {"doubts": ["An approximate top stands in for its transition state, so its rate is rough.", "On its path the molecule comes near its periodic image, so the values include that contact."]}}, "log10_rate_of_the_fastest_reaction_per_site_per_second": {"r²SCAN+rVV10": [4.2, 4.1, 4.1], "rev-vdW-DF2": [4.2, 4.1, 4.1], "optB88-vdW": [4.2, 4.1, 4.1], "spread": [0.0, 0.0, 0.0]}, "other_reactions": [{"equation": "Ru(EtCp)₂ → Ru(EtCp)* + EtCp*", "no_result": "DFT followed it, but its top, its product or its rate was unsound, so its values are left out. As calculated it wasn't clearly faster than those that are given, though it might be."}], "notes_on_the_results": {"doubts": ["The bound molecule comes within 2.3 Å of its periodic image, so its energy includes that contact.", "The bound molecule has a bond far longer than in the gas (Ru–C, by 114%), so it's only loosely called whole. Its binding, and the barriers that count from it, are those of a molecule that has already opened or partly come apart."]}}, "SiOCH": {"cell": "1.45 nm², 109 atoms before the gas, 1×1 k-points and 540 eV", "whole_molecule": {"held_by": "no bond or hydrogen bond, going by distances", "shortest_distances_Å": {"its C to the face's H": 2.1}, "bader_charge_of_the_bound_molecule_e": 0.03, "binding_energy_eV": {"r²SCAN+rVV10": -0.84, "rev-vdW-DF2": -0.77, "optB88-vdW": -1.1, "HSE06-D3(BJ)": -0.97, "ωB97M-V": -0.9, "spread": "0.33 eV (39%)"}, "vibrations": "calculated", "desorption": {"log10_prefactor_per_second_at_250_C": 17.3, "log10_rate_constant_per_second": {"r²SCAN+rVV10": [8.6, 10.3, 11.4], "rev-vdW-DF2": [9.3, 10.9, 11.9], "optB88-vdW": [5.5, 7.8, 9.3], "HSE06-D3(BJ)": [7.0, 9.0, 10.3], "ωB97M-V": [7.8, 9.6, 10.8], "spread": [3.8, 3.1, 2.6]}}}, "fastest_reaction_by_r²SCAN+rVV10_at_250_C": {"equation": "O–H* + Ru(EtCp)₂ → O–Ru(EtCp)* + EtCpH", "doubts": ["Some of these results are doubtful; see the notes after them."], "sort": "exchange of its EtCp with the face's O–H", "lengths_at_its_top_Å": {"O–H, parting": 1.24, "H–C, forming": 1.35, "Ru–O, forming": 2.17}, "barrier_eV": {"r²SCAN+rVV10": 2.02, "rev-vdW-DF2": 1.98, "optB88-vdW": 1.91, "HSE06-D3(BJ)": 2.21, "ωB97M-V": 2.35, "spread": "0.44 eV (22%)"}, "reaction_energy_with_the_by_product_in_the_gas_eV": {"r²SCAN+rVV10": 1.98, "rev-vdW-DF2": 1.89, "optB88-vdW": 1.57, "HSE06-D3(BJ)": 1.96, "ωB97M-V": 2.02, "spread": "0.45 eV (23%)"}, "desorption_barrier_of_the_by_product_eV": {"r²SCAN+rVV10": 1.73, "rev-vdW-DF2": 1.62, "optB88-vdW": 1.71, "HSE06-D3(BJ)": 1.57, "ωB97M-V": 1.57, "spread": "0.16 eV (9%)"}, "vibrations": "calculated", "log10_prefactor_per_second_at_250_C": 12.2, "notes_on_the_results": {"doubts": ["A stretch of its way has no located saddle, and a higher one may lie there."]}}, "log10_rate_of_the_fastest_reaction_per_site_per_second": {"r²SCAN+rVV10": [-18.6, -14.5, -11.5], "rev-vdW-DF2": [-17.8, -13.6, -10.9], "optB88-vdW": [-13.9, -10.6, -8.3], "HSE06-D3(BJ)": [-18.7, -14.3, -11.4], "ωB97M-V": [-19.5, -15.1, -12.5], "spread": [5.6, 4.5, 4.2]}}}, "inhibitor_on_the_clean_surfaces": {"Ru(0001)": {"doubts": ["Some of these results are doubtful; see the notes after them."], "whole_molecule": {"held_by": "1 bond between its N and the face's Ru", "shortest_distances_Å": {"its N to the face's Ru": 2.33}, "its_most_stretched_bond": "Si–N, by 5%", "bader_charge_of_the_bound_molecule_e": -0.02, "binding_energy_eV": {"r²SCAN+rVV10": -1.82, "rev-vdW-DF2": -1.41, "optB88-vdW": -1.52, "spread": "0.41 eV (23%)"}, "vibrations": "calculated", "desorption": {"log10_prefactor_per_second_at_250_C": 20.2, "log10_rate_constant_per_second": {"r²SCAN+rVV10": [-1.5, 2.7, 5.5], "rev-vdW-DF2": [3.5, 6.7, 8.9], "optB88-vdW": [2.1, 5.6, 7.9], "spread": [5.0, 4.0, 3.4]}}}, "fastest_reaction_by_r²SCAN+rVV10_at_250_C": {"equation": "SiMe₂(nBu)(NMe₂) → C₈H₂₀NSi* + H*, by C–H scission", "doubts": ["Some of these results are doubtful; see the notes after them."], "sort": "scission of one of its C–H bonds", "lengths_at_its_top_Å": {"C–H, parting": 1.45}, "bader_charge_of_the_gas's_atoms_at_its_end_e": -0.64, "barrier_eV": {"r²SCAN+rVV10": 0.28, "rev-vdW-DF2": 0.32, "optB88-vdW": 0.45, "spread": "0.17 eV (61%)"}, "top_eV": {"r²SCAN+rVV10": -1.54, "rev-vdW-DF2": -1.09, "optB88-vdW": -1.07, "spread": "0.47 eV (31%)"}, "reaction_energy_eV": {"r²SCAN+rVV10": -2.59, "rev-vdW-DF2": -2.1, "optB88-vdW": -2.04, "spread": "0.55 eV (21%)"}, "vibrations": "calculated", "log10_prefactor_per_second_at_250_C": 12.2, "notes_on_the_results": {"doubts": ["On its path the molecule comes near its periodic image, so the values include that contact.", "Its reaction energy is that of a lower form of the product, to which no way was calculated."]}}, "log10_rate_of_the_fastest_reaction_per_site_per_second": {"r²SCAN+rVV10": [5.3, 5.3, 5.2], "rev-vdW-DF2": [5.3, 5.3, 5.2], "optB88-vdW": [5.3, 5.3, 5.2], "spread": [0.0, 0.0, 0.0]}, "other_reactions": [{"equation": "SiMe₂(nBu)(NMe₂) → SiMe₂(nBu)* + NMe₂*", "doubts": ["Some of these results are doubtful; see the notes after them."], "r²SCAN+rVV10": {"reaction_energy_eV": -2.39}, "notes_on_the_results": {"doubts": ["Another proposed path, which might be lower, came to nothing in DFT.", "On its path the molecule comes near its periodic image, so the values include that contact.", "Its reaction energy is that of a lower form of the product, to which no way was calculated."]}}], "notes_on_the_results": {"doubts": ["The bound molecule comes within 2.3 Å of its periodic image, so its energy includes that contact."]}}, "SiOCH": {"cell": "1.45 nm², 109 atoms before the gas, 1×1 k-points and 540 eV", "whole_molecule": {"held_by": "1 hydrogen bond between its N and the face's H", "shortest_distances_Å": {"its N to the face's H": 1.6}, "bader_charge_of_the_bound_molecule_e": 0.1, "binding_energy_eV": {"r²SCAN+rVV10": -1.05, "rev-vdW-DF2": -1.02, "optB88-vdW": -1.32, "HSE06-D3(BJ)": -1.14, "ωB97M-V": -1.05, "spread": "0.30 eV (29%)"}, "vibrations": "calculated", "desorption": {"log10_prefactor_per_second_at_250_C": 19.2, "log10_rate_constant_per_second": {"r²SCAN+rVV10": [7.8, 10.0, 11.4], "rev-vdW-DF2": [8.1, 10.3, 11.7], "optB88-vdW": [4.5, 7.4, 9.2], "HSE06-D3(BJ)": [6.7, 9.1, 10.7], "ωB97M-V": [7.7, 9.9, 11.4], "spread": [3.6, 2.9, 2.5]}}}, "fastest_reaction_by_r²SCAN+rVV10_at_250_C": {"equation": "O–H* + SiMe₂(nBu)(NMe₂) → O–SiMe₂(nBu)* + HNMe₂", "sort": "exchange of its NMe₂ with the face's O–H", "lengths_at_its_top_Å": {"O–H, parting": 1.76, "H–N, forming": 1.04, "Si–O, forming": 2.36}, "barrier_eV": {"r²SCAN+rVV10": 0.58, "rev-vdW-DF2": 0.57, "optB88-vdW": 0.52, "HSE06-D3(BJ)": 0.61, "ωB97M-V": 0.5, "spread": "0.11 eV (19%)"}, "top_eV": {"r²SCAN+rVV10": -0.46, "rev-vdW-DF2": -0.45, "optB88-vdW": -0.8, "HSE06-D3(BJ)": -0.53, "ωB97M-V": -0.56, "spread": "0.35 eV (76%)"}, "reaction_energy_with_the_by_product_in_the_gas_eV": {"r²SCAN+rVV10": -1.28, "rev-vdW-DF2": -1.19, "optB88-vdW": -1.47, "HSE06-D3(BJ)": -1.41, "ωB97M-V": -1.35, "spread": "0.28 eV (22%)"}, "desorption_barrier_of_the_by_product_eV": {"r²SCAN+rVV10": 0.27, "rev-vdW-DF2": 0.26, "optB88-vdW": 0.35, "HSE06-D3(BJ)": 0.3, "ωB97M-V": 0.28, "spread": "0.09 eV (33%)"}, "vibrations": "calculated", "log10_prefactor_per_second_at_250_C": 11.4}, "log10_rate_of_the_fastest_reaction_per_site_per_second": {"r²SCAN+rVV10": [1.1, 0.3, -0.2], "rev-vdW-DF2": [0.9, 0.2, -0.3], "optB88-vdW": [4.2, 3.6, 2.6], "HSE06-D3(BJ)": [1.8, 1.0, 0.4], "ωB97M-V": [2.2, 1.2, 0.6], "spread": [3.3, 3.4, 2.9]}}}, "inhibitor_layers": {"Ru(0001)": {"form": "a layer of SiC₈H₂₀N from SiMe₂(nBu)(NMe₂), held by C–Ru and N–Ru bonds (SiMe₂(nBu)(NMe₂) → SiC₈H₂₀N* + ½ H₂)", "molecules_in_the_cell": 3, "molecules_per_nm2": 1.9, "height_Å": 7.3, "bonds_to_the_face": {"C–Ru": {"for_each_molecule": 2.7, "mean_Å": 2.29}, "N–Ru": {"for_each_molecule": 1.0, "mean_Å": 2.35}}, "share_of_the_face_hidden_from_above": 0.91, "widest_opening_from_above_Å": 1.8, "widest_opening_with_one_missing_Å": 4.4, "energy_of_adding_the_first_eV": {"r²SCAN+rVV10": -1.97, "rev-vdW-DF2": -1.59, "optB88-vdW": -1.58, "spread": "0.39 eV (20%)"}, "loss_by_heat": {"equation": "C₈H₂₀NSi* → CH₂* + C₇H₁₈NSi*", "doubts": ["Only the scission of one of each molecule's Si–C bonds was searched. Its other bonds may part far sooner.", "Some of these results are doubtful; see the notes after them."], "top_eV": {"r²SCAN+rVV10": 0.27, "rev-vdW-DF2": 0.26, "optB88-vdW": 0.34, "spread": "0.08 eV (30%)"}, "reaction_energy_eV": {"r²SCAN+rVV10": -0.33, "rev-vdW-DF2": -0.25, "optB88-vdW": -0.1, "spread": "0.23 eV (70%)"}, "vibrations": "calculated and estimated", "log10_rate_of_crossing_its_top_per_molecule_per_second": {"r²SCAN+rVV10": [9.7, 10.2, 10.6], "rev-vdW-DF2": [9.8, 10.3, 10.7], "optB88-vdW": [8.8, 9.6, 10.1], "spread": [1.0, 0.7, 0.6]}, "notes_on_the_results": {"doubts": ["By r²SCAN+rVV10 at 250 °C its product mostly falls back, so its rate of crossing is an upper limit on its decomposing by this path.", "In C₈H₂₀NSi* → CH₂* + C₇H₁₈NSi* nothing was followed to the gas. Its products lie where the path ended, which may be far above their lowest places. So the molecule may decompose nearly as fast as it crosses that top."]}}}, "SiOCH": {"form": "a layer of SiC₆H₁₅ from SiMe₂(nBu)(NMe₂), held by Si–O bonds, in place of some of the face's H (SiMe₂(nBu)(NMe₂) + H* → SiC₆H₁₅* + C₂H₇N)", "doubts": ["Some of these results are doubtful; see the notes after them."], "molecules_in_the_cell": 1, "molecules_per_nm2": 0.7, "height_Å": 3.4, "bonds_to_the_face": {"Si–O": {"for_each_molecule": 1.0, "mean_Å": 1.65}}, "share_of_the_face_hidden_from_above": 0.32, "widest_opening_from_above_Å": 7.3, "face's_protons_left_in_the_cell": {"O–H": 1}, "energy_of_adding_the_first_eV": {"r²SCAN+rVV10": -1.28, "rev-vdW-DF2": -1.19, "optB88-vdW": -1.47, "HSE06-D3(BJ)": -1.42, "ωB97M-V": -1.35, "spread": "0.28 eV (22%)"}, "loss_by_H₂": {"equation": "C₆H₁₅Si* + H₂ → C₆H₁₆Si + H*", "top_eV": {"r²SCAN+rVV10": 2.55, "rev-vdW-DF2": 2.46, "optB88-vdW": 2.52, "HSE06-D3(BJ)": 2.55, "ωB97M-V": 2.67, "spread": "0.21 eV (8%)"}, "reaction_energy_with_the_by_product_in_the_gas_eV": {"r²SCAN+rVV10": 1.66, "rev-vdW-DF2": 1.58, "optB88-vdW": 1.91, "HSE06-D3(BJ)": 1.71, "ωB97M-V": 1.73, "spread": "0.33 eV (20%)"}, "vibrations": "calculated", "log10_rate_per_molecule_per_second": {"r²SCAN+rVV10": [-27.4, -21.5, -17.5], "rev-vdW-DF2": [-26.3, -20.6, -16.7], "optB88-vdW": [-27.0, -21.2, -17.2], "HSE06-D3(BJ)": [-27.4, -21.5, -17.5], "ωB97M-V": [-28.9, -22.7, -18.5], "spread": [2.6, 2.1, 1.8]}}, "notes_on_the_results": {"doubts": ["The layer that we call full hides 32% of the face, not counting the face's own groups, and has an opening 7.3 Å wide. One more molecule can be added, and only our criterion on its energy stops the layer there."]}}}, "precursor_on_a_full_layer": {"Ru(0001)": {"note": "These take the layer as given, though r²SCAN+rVV10 doesn't show it to stay at 150 or 250 or 350 °C.", "cell": "1.57 nm², with 190 atoms in the slab and its layer, 2×2 k-points and a cutoff of 510 eV", "not_searched": ["The clean face's reaction Ru(EtCp)₂ → Ru(EtCp)* + EtCp* wasn't searched here.", "The products of an attack at the N that anchors the inhibitor, with a ligand going to the face's Ru didn't keep their bonds as DFT relaxed them."], "whole_molecule": {"held_by": "no bond or hydrogen bond, going by distances", "shortest_distances_Å": {"its H to an inhibitor's H": 2.09}, "height_of_its_Ru_above_the_undisturbed_layer's_highest_heavy_atom_Å": 0.4, "bader_charge_of_the_bound_molecule_e": 0.0, "binding_energy_eV": {"r²SCAN+rVV10": -0.79, "rev-vdW-DF2": -0.66, "optB88-vdW": -1.11, "spread": "0.45 eV (57%)"}, "vibrations": "estimated", "desorption": {"log10_prefactor_per_second_at_250_C": 18.2, "log10_rate_constant_per_second": {"r²SCAN+rVV10": [10.1, 11.7, 12.7], "rev-vdW-DF2": [11.7, 13.0, "at once"], "optB88-vdW": [6.4, 8.7, 10.2], "spread": [5.3, 4.3, null]}}}, "fastest_reaction_by_r²SCAN+rVV10_at_250_C": {"equation": "Ru(EtCp)₂ → C₁₄H₁₇Ru* + H*, by C–H scission", "doubts": ["Some of these results are doubtful; see the notes after them."], "sort": "scission of one of its C–H bonds", "lengths_at_its_top_Å": {"C–H, parting": 1.52}, "barrier_eV": {"r²SCAN+rVV10": 1.02, "rev-vdW-DF2": 1.21, "optB88-vdW": 1.4, "spread": "0.38 eV (37%)"}, "top_eV": {"r²SCAN+rVV10": 0.23, "rev-vdW-DF2": 0.56, "optB88-vdW": 0.3, "spread": "0.33 eV (143%)"}, "reaction_energy_eV": {"r²SCAN+rVV10": -0.48, "rev-vdW-DF2": -0.06, "optB88-vdW": -0.31, "spread": "0.42 eV (88%)"}, "vibrations": "estimated", "log10_prefactor_per_second_at_250_C": 12.1, "notes_on_the_results": {"doubts": ["By r²SCAN+rVV10 at 250 °C its H could return within a second, so its rate holds only if that H is carried off.", "Its saddle wasn't followed down to the reactants and the products.", "The search moved inhibitors by up to 4.1 Å across the face, and the energies include that. No barrier to those moves was calculated, so the layer may block more than this shows."]}}, "log10_rate_of_the_fastest_reaction_per_site_per_second": {"r²SCAN+rVV10": [-3.6, -3.4, -3.2], "rev-vdW-DF2": [-7.5, -6.5, -5.8], "optB88-vdW": [-4.4, -4.0, -3.7], "spread": [3.9, 3.1, 2.6]}}, "SiOCH": {"cell": "1.45 nm², with 130 atoms in the slab and its layer, 1×1 k-points and a cutoff of 540 eV", "whole_molecule": {"held_by": "no bond or hydrogen bond, going by distances", "shortest_distances_Å": {"its C to the face's H": 2.58}, "height_of_its_Ru_above_the_undisturbed_layer's_highest_heavy_atom_Å": 0.7, "bader_charge_of_the_bound_molecule_e": 0.02, "binding_energy_eV": {"r²SCAN+rVV10": -0.7, "rev-vdW-DF2": -0.64, "optB88-vdW": -0.9, "HSE06-D3(BJ)": -0.78, "ωB97M-V": -0.79, "spread": "0.26 eV (37%)"}, "vibrations": "estimated", "desorption": {"log10_prefactor_per_second_at_250_C": 18.2, "log10_rate_constant_per_second": {"r²SCAN+rVV10": [11.2, 12.6, "at once"], "rev-vdW-DF2": [12.0, "at once", "at once"], "optB88-vdW": [8.9, 10.7, 11.9], "HSE06-D3(BJ)": [10.3, 11.8, 12.8], "ωB97M-V": [10.1, 11.7, 12.7], "spread": [3.1, null, null]}}}, "fastest_reaction_by_r²SCAN+rVV10_at_250_C": {"equation": "O–H* + Ru(EtCp)₂ → O–Ru(EtCp)* + EtCpH", "sort": "exchange of its EtCp with the face's O–H", "lengths_at_its_top_Å": {"O–H, parting": 1.28, "H–C, forming": 1.34, "Ru–O, forming": 2.15}, "barrier_eV": {"r²SCAN+rVV10": 2.72, "rev-vdW-DF2": 2.68, "optB88-vdW": 2.49, "HSE06-D3(BJ)": 2.92, "ωB97M-V": 2.99, "spread": "0.50 eV (18%)"}, "top_eV": {"r²SCAN+rVV10": 2.02, "rev-vdW-DF2": 2.04, "optB88-vdW": 1.59, "HSE06-D3(BJ)": 2.14, "ωB97M-V": 2.2, "spread": "0.61 eV (30%)"}, "reaction_energy_with_the_by_product_in_the_gas_eV": {"r²SCAN+rVV10": 2.79, "rev-vdW-DF2": 2.75, "optB88-vdW": 2.43, "HSE06-D3(BJ)": 2.8, "ωB97M-V": 2.8, "spread": "0.37 eV (13%)"}, "desorption_barrier_of_the_by_product_eV": {"r²SCAN+rVV10": 1.64, "rev-vdW-DF2": 1.58, "optB88-vdW": 1.73, "HSE06-D3(BJ)": 1.45, "ωB97M-V": 1.53, "spread": "0.28 eV (17%)"}, "vibrations": "estimated", "log10_prefactor_per_second_at_250_C": 12.6}, "log10_rate_of_the_fastest_reaction_per_site_per_second": {"r²SCAN+rVV10": [-28.3, -22.1, -18.1], "rev-vdW-DF2": [-27.9, -21.8, -18.1], "optB88-vdW": [-23.9, -18.7, -15.1], "HSE06-D3(BJ)": [-28.5, -22.4, -18.8], "ωB97M-V": [-28.5, -22.7, -19.2], "spread": [4.6, 4.0, 4.1]}}}, "precursor_on_a_layer_with_one_molecule_missing": {"SiOCH": "The cell holds one molecule, so this is the clean surface."}, "comparison": {"about": "These are calculated steps on ideal slabs, and no forecast of whether or where a film grows, even where the methods agree. A rule that we built on such steps called 22 of 50 published cases of selective deposition rightly (44%), where always saying “no selectivity” gets 25. What follows comes from the same states as the rates above. The precursor's uptake is how often an empty site gains it for at least a second. Where the bound molecule stays that long, every collision is assumed to count, less any that a calculated saddle before that state turns back. Otherwise it's the collisions times the chance of its likeliest reaction that leaves its central atom there. It has a range where a product can fall back or carry that atom off, or where the whole molecule, if it ignored its neighbours, would fill most sites but leaves within a second, as the further step that uses that state up takes a second or no time. Where r²SCAN+rVV10 has a by-product leave within that second, its calculated exit is the further step, and gives no range. By our own criterion the inhibitor stays where a lone molecule takes the layer's form within 100 s at 100 Pa, and then can't return to the gas within a second. A form that loses an H to a metal, or an acidic one to a bare metallic nitride's N or a metal's adsorbed O (whose hop to the metal is assumed), stays instead unless it's over 0.2 eV uphill in free energy, with that H adsorbed or gone as H₂ at 0.1 Pa, and always where we lack the H's energy. The layer is then taken to be complete, unless heat removes one of its molecules, or takes one over the top of a scission on a metal (other than a β hydrogen's), within a second, which may only thin it, and the precursor then has no rate. Nor has it where a form that wouldn't last crosses such a top, or loses one of two fragments other than H, sooner than it returns to the gas. Otherwise, where no form stays the surface is taken to be clean, though a few molecules may still break there, and where only another form does, whose layer wasn't calculated, the precursor has no rate. A layer is full by our own cut-off on what a further molecule gains, and a missing molecule's site is as it was before the inhibitor came. Further bonds, cross-links and reactions of a molecule's leftover ligands are left out, and only a few sorts of loss were searched. A form that has given off a by-product is assumed not to return, though on a hydroxylated oxide it might, by taking a neighbouring OH's proton.", "the_inhibitor's_fate": {"Ru(0001)": {"note": "These leave out a possible way of decomposing, which wasn't searched.", "r²SCAN+rVV10": ["thins or decomposes", "thins or decomposes", "thins or decomposes"], "rev-vdW-DF2": ["thins or decomposes", "thins or decomposes", "thins or decomposes"], "optB88-vdW": ["thins or decomposes", "thins or decomposes", "thins or decomposes"]}, "SiOCH": {"note": "These leave out its decomposition, which has no calculated rate.", "r²SCAN+rVV10": ["stays", "stays", "stays"], "rev-vdW-DF2": ["stays", "stays", "stays"], "optB88-vdW": ["stays", "stays", "stays"], "HSE06-D3(BJ)": ["stays", "stays", "stays"], "ωB97M-V": ["stays", "stays", "stays"]}}, "log10_of_the_precursor's_uptake_on_Ru(0001)_over_that_on_SiOCH": {"without the inhibitor": {"r²SCAN+rVV10": ["18.8 to 22.8", 18.6, 15.6], "rev-vdW-DF2": ["19.1 to 22.0", 17.8, 15.0], "optB88-vdW": ["14.4 to 18.1", 14.7, 12.4], "spread": [4.7, 3.9, 3.2]}}, "at_250_C": {"the inhibitor": "By r²SCAN+rVV10, on Ru(0001) the inhibitor thins or decomposes, and on SiOCH it stays. On Ru(0001) heat breaks up a better-held molecule of the layer in very roughly 10^-10 s (C₈H₂₀NSi* → CH₂* + C₇H₁₈NSi*, -0.3 eV), though its fragments may rejoin. What that leaves can differ from the calculated gap. On SiOCH one more molecule would still lower the free energy, by about 0.2 eV, so a real layer may be denser, and may block better. On SiOCH the layer that we call full hides only 32% of the face, not counting any groups of the face's own. On SiOCH no rate is given for the layer's loss by heat.", "without the inhibitor": "By r²SCAN+rVV10, on Ru(0001) the precursor binds by 3.2 eV and stays, and is assumed to be taken up at every collision, which is an upper limit, as any barrier on its way in is left out. On Ru(0001) its bound state already has a bond far longer than in the gas, and so is partly reacted. On SiOCH the precursor is taken up by reacting (O–H* + Ru(EtCp)₂ → O–Ru(EtCp)* + EtCpH), at under 10^-10 s⁻¹. On SiOCH part of that reaction's way has no calculated top, so the rate may be too high. Its calculated uptake is at least tenfold faster on Ru(0001) by all 3 methods."}}, "run_times": {"about": "Measured hours of all the calculations that this pair draws on, most of which other records share. A card is a GPU.", "programs": ["dft", "dft", "PET-MAD-S 1.6.0", "simple-dftd3 1.7"], "r²SCAN+rVV10": {"core_hours": 3265.91, "card_hours": 0.3}, "rev-vdW-DF2": {"core_hours": 250.59}, "optB88-vdW": {"core_hours": 258.47}, "HSE06-D3(BJ)": {"core_hours": 58.82, "card_hours": 0.04}, "ωB97M-V": {"core_hours": 165.91, "card_hours": 0.1}, "searches, and other runs": {"core_hours": 688.4, "card_hours": 0.19}}}